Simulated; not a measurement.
{"formula": "Ga2TeS4", "space_group": "I4/m", "property": "lattice thermal conductivity", "of": {"temperature_K": 600}, "method": {"name": "the phonons' Boltzmann equation with three-phonon, four-phonon and isotope scattering, and wave-like tunnelling between branches, on forces from r²SCAN+rVV10", "program": "The DFT code, phono3py 4.13 and FourPhonon 1.3, with our own scripts for the force constants", "known_error": "In our test of r²SCAN near 300 K on 44 crystals that are bonded in three dimensions, it lay typically 13% above single crystals' measured values and 50% above polycrystals', and one in ten was off by a factor of 2."}, "notes": ["The crystal is taken as perfectly ordered, and any mixing of its elements on one kind of site, as in a solid solution, would usually lower the conductivity, and greatly if their masses differ widely.", "The conductivity is a mean over directions, for the perfect lattice as it is at 0 K, whether or not that survives to this temperature.", "The force constants were fitted to the forces in 148 randomly displaced supercells, with Born charges found by perturbation theory with r²SCAN.", "The strongest bonds set the cubic forces' share, which says little of a loosely held atom.", "The carriers' medians are weighted by the heat that each mode carries, and that of the free path needn't be the product of the other two. These medians follow whichever modes still carry the heat, so more scattering can raise them.", "Branches are counted from the lowest at each wavevector.", "The phonons' mesh has 1,782 wavevectors, and a listed mode's share of the heat is that of all its equivalent wavevectors together. The modes nearest Γ also stand for the longer waves that the mesh misses, so their shares, and those of the lowest frequencies, depend on the mesh.", "Tunnelling between branches is in the conductivity, and is left out of the shares of the heat and of the medians.", "Wavevectors q are in the reciprocal axes of the conventional cell.", "The values leave out spin–orbit coupling.", "The remaining notes are on the crystal's structure and ground state.", "The gap in r²SCAN+rVV10 is typically 20 to 30% too narrow, by our tests."], "values": {"conductivity_W_per_m_K": 3.1, "conductivity_by_axis_W_per_m_K": {"a": 2.7, "b": 2.7, "c": 3.9}, "isotopically_pure_conductivity_W_per_m_K": 3.1, "conductivity_in_100_nm_grains_W_per_m_K": 2.2, "conductivity_by_axis_within_one_100_nm_grain_W_per_m_K": {"a": 2.0, "b": 2.0, "c": 2.5}, "frequency_below_which_heat_is_carried_in_100_nm_grains_cm-1": {"50%": 58, "90%": 142}, "percent_of_heat_by_the_lowest_three_branches_in_100_nm_grains": 73, "lattice_thermal_diffusivity_mm2_per_s": 1.8, "isochoric_heat_capacity_MJ_per_m3_K": 1.75, "heat_carriers": {"median_free_path_nm": 33, "median_speed_km_per_s": 2.3, "median_lifetime_ps": 12, "percent_of_heat_capacity_that_carries_half_the_heat": 0.9}, "frequency_below_which_heat_is_carried_cm-1": {"50%": 48, "90%": 121}, "percent_of_heat_by_frequency_cm-1": {"0 to 20": 14, "20 to 40": 28, "40 to 60": 24, "60 to 80": 14, "80 to 100": 6, "100 to 120": 4, "120 to 140": 3, "140 to 160": 1, "160 to 180": 1, "over 180": 5}, "percent_of_heat_by_branch": {"1": 22, "2": 24, "3": 35, "4": 2, "5": 3, "6": 1, "7 to 21": 12}, "modes_that_carry_the_most_heat": [{"branch": 3, "at": "q = (1/9, 0, 1/11)", "equivalent_wavevectors": 8, "frequency_cm-1": 30, "speed_km_per_s": 4.4, "lifetime_ps": 34, "percent_of_heat": 4.2}, {"branch": 3, "at": "q = (0, 0, 1/11)", "equivalent_wavevectors": 2, "frequency_cm-1": 26, "speed_km_per_s": 5.0, "lifetime_ps": 77, "percent_of_heat": 3.5}, {"branch": 2, "at": "q = (1/9, 0, 0)", "equivalent_wavevectors": 4, "frequency_cm-1": 12, "speed_km_per_s": 2.4, "lifetime_ps": 120, "percent_of_heat": 2.6}, {"branch": 2, "at": "q = (1/9, 0, 1/11)", "equivalent_wavevectors": 8, "frequency_cm-1": 20, "speed_km_per_s": 2.8, "lifetime_ps": 48, "percent_of_heat": 2.3}, {"branch": 3, "at": "q = (1/9, 0, 0)", "equivalent_wavevectors": 4, "frequency_cm-1": 20, "speed_km_per_s": 3.8, "lifetime_ps": 42, "percent_of_heat": 2.2}, {"branch": 3, "at": "q = (1/9, 1/9, 1/11)", "equivalent_wavevectors": 8, "frequency_cm-1": 34, "speed_km_per_s": 4.1, "lifetime_ps": 24, "percent_of_heat": 2.2}, {"branch": 3, "at": "q = (1/9, 0, 2/11)", "equivalent_wavevectors": 8, "frequency_cm-1": 51, "speed_km_per_s": 4.3, "lifetime_ps": 24, "percent_of_heat": 2.2}, {"branch": 1, "at": "q = (1/9, 0, 1/11)", "equivalent_wavevectors": 8, "frequency_cm-1": 16, "speed_km_per_s": 2.1, "lifetime_ps": 60, "percent_of_heat": 1.7}], "heat_capacity_weighted_anharmonic_linewidth_percent_of_frequency": 3.9, "cubic_forces_at_classical_thermal_displacements_percent_of_harmonic": 23, "four_phonon_percent_of_heat_carrying_phonons_scattering": 12, "tunnelling_percent_of_conductivity": 6}, "structure": {"cell": {"a": 7.246, "c": 6.138}, "sites": [["Ga", "4d", 0, 0.5, 0.25], ["Te", "2a", 0, 0, 0], ["S", "8h", 0.1662, 0.333, 0]], "relaxed_in": "r²SCAN+rVV10", "starting_structure": "a calculated one from the Alexandria database"}, "ground_state": {"method": "r²SCAN+rVV10", "program": "dft", "energy_above_hull_meV_per_atom": 8, "magnetic_order": "none"}, "notes_on_the_results": {"notes": ["The conductivity would be 14% higher without four-phonon scattering, and unchanged in the relaxation-time approximation.", "Our own correction for the longest sound waves, which phono3py's mesh samples poorly, gives 10% of the conductivity.", "The grains' walls are taken to scatter every phonon. The conductivity in grains includes 0.19 W/(m K) of tunnelling, which was calculated again with the walls' scattering added to the modes' widths. The values by axis within one grain include tunnelling.", "Tunnelling isn't calculated again for the mean values without four-phonon scattering and with one isotope of each element, but is held at 0.19 W/(m K).", "By the fitted force constants, the lowest optical mode at Γ is 103 cm⁻¹, moving the atoms mostly perpendicular to c, with 81% of its kinetic energy on Ga and 19% on S; and the lowest mode of the waves that double the cell, at q = (1/2, 0, 1/2), is 53 cm⁻¹, moving the atoms mostly perpendicular to c, with 54% of its kinetic energy on Te, 26% on Ga and 20% on S. A mode can be low because its atoms are heavy, so these shares needn't show which atom is held most loosely.", "A separate calculation of its harmonic spectrum, by frozen waves, found no imaginary mode at its own wavevectors."]}, "run_times": {"this_property": ["Drawing of randomly displaced supercells: 1 s on 4 vCPUs (AMD EPYC).", "r²SCAN+rVV10 single point, 94 runs: from 4 s (35 atoms, 2×2×2 k-mesh) to 12 s (35 atoms, 12 k-points) on 16 vCPUs (AMD EPYC), summing to 13 min.", "r²SCAN+rVV10 single point, 58 runs: from 12 s (21 atoms, 12 k-points) to 19 s (28 atoms, 9 k-points) on 4 vCPUs (AMD EPYC), summing to 15 min.", "r²SCAN DFPT permittivity and Born charges with their ground state (7 atoms, 96 k-points, further k-points of its own for the field's response): 12 s on 16 vCPUs (AMD EPYC).", "phono3py and FourPhonon, phonon Boltzmann transport with three-phonon scattering and randomly sampled four-phonon processes, after a fit of force constants to given forces (7 atoms, 1,782 three-phonon q-points): 3.9 min on 16 vCPUs (AMD EPYC).", "Together these used 5.6 vCPU-hours."]}}